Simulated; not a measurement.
{"formula": "BaSrHf2O6", "space_group": "I-42m", "property": "electric field gradients and quadrupole couplings", "method": {"name": "r²SCAN", "program": "dft", "known_error": "In our tests on 74 crystals, 83 quadrupole couplings of various elements lay typically 10% from the measured ones, and within 25% four times in five, though small ones can be far off."}, "notes": ["The gradients are for atoms at rest. Vzz is the tensor's principal value of largest size. A coupling is the size of eQVzz/h, for the isotope's tabulated quadrupole moment Q (Stone, IAEA, INDC(NDS)-0833, 2021). A site's number counts its element's sites in the structure's order.", "Spin–orbit coupling is left out, which can move the gradients at and beside Hf. In our tests it moved some heavy elements' by next to nothing, and Bi's in Bi₂Se₃ by over half.", "The remaining notes are on the crystal's structure and ground state.", "The gap in r²SCAN is typically 20 to 30% too narrow, by our tests."], "values": {"sites": {"Ba": {"Vzz_1e21_V_per_m2": -5.31, "asymmetry": 0.0, "isotope": "137Ba", "quadrupole_coupling_size_MHz": 30.3, "highest_NQR_line_MHz": 15.2}, "Sr": {"Vzz_1e21_V_per_m2": -4.1, "asymmetry": 0.0, "isotope": "87Sr", "quadrupole_coupling_size_MHz": 30.3, "highest_NQR_line_MHz": 5.04}, "Hf": {"Vzz_1e21_V_per_m2": 0.022, "asymmetry": 0.0, "isotope": "177Hf", "quadrupole_coupling_size_MHz": 1.78, "highest_NQR_line_MHz": 0.382}, "O1": {"Vzz_1e21_V_per_m2": 0.65, "asymmetry": 0.56, "Vzz_axis": "at right angles to c", "isotope": "17O", "quadrupole_coupling_size_MHz": 0.4, "highest_NQR_line_MHz": 0.114}, "O2": {"Vzz_1e21_V_per_m2": 0.53, "asymmetry": 0.36, "Vzz_axis": "at 83° to its shortest bond (to Hf)", "isotope": "17O", "quadrupole_coupling_size_MHz": 0.327, "highest_NQR_line_MHz": 0.096}}}, "structure": {"cell": {"a": 5.824, "c": 8.34}, "sites": [["Ba", "2a", 0, 0, 0], ["Sr", "2b", 0, 0, 0.5], ["Hf", "4d", 0, 0.5, 0.25], ["O", "4c", 0, 0.5, 0], ["O", "8i", 0.212, 0.212, 0.2595]], "relaxed_in": "r²SCAN", "starting_structure": "a calculated one from the Alexandria database"}, "ground_state": {"method": "r²SCAN", "program": "dft", "energy_above_hull_meV_per_atom": 14, "magnetic_order": "none"}, "notes_on_the_results": {"notes": ["By Löwdin's projections, O1's p orbital along the axis of Vzz holds 1.67 electrons, and the two across it 1.67 each on average; O2's p orbital along the axis of Vzz holds 1.67 electrons, and the two across it 1.67 each on average. These counts move charge from anions to cations, so they compare only between sites with like neighbours, and to about 0.03 electron. In our tests an imbalance of under 0.2 electron followed the gradient poorly."]}, "run_times": {"this_property": ["r²SCAN single point with electric field gradients (10 atoms, 7×7×7 k-mesh): 12 s on 4 vCPUs (AMD EPYC).", "r²SCAN single point (10 atoms, 7×7×7 k-mesh): 17 s on 4 vCPUs (AMD EPYC).", "Together these used 1.9 vCPU-minutes."]}}